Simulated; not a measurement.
{"material": "TiN(001) on BeAl₂O₄(100) (olivine structure)", "family": "metal films on oxides and halides", "design": {"metal": "TiN(001)", "substrate": "BeAl2O4(100)"}, "interface": "TiN(001) on BeAl₂O₄(100) (olivine structure)", "metal_structure": "rock salt", "model": "A clean film on a clean face, at 0 K. It is strained to a common cell with at least six of its atoms to a layer, and never to a smaller one or a multiple of that, even where the two lattices match, so it usually meets the face at many different sites. The work of adhesion is the work to part them, or twice the metal's surface energy if that is less. The contact angle follows from it by the Young–Dupré equation.", "method": "r²SCAN+rVV10 with PAW at 450 eV, in the DFT code. The learned potential PET-MAD searched for the face's reconstruction and the film's placing, and DFT relaxed the lowest that it found, with the ceramic's lower half held and the film's outer layers rigid. There is no dipole correction. Each material's crystal and surface energy, and an insulator's band edges, were calculated once beforehand, and aren't among this design's timed runs.", "check_against_measurements": {"summary": "The work of adhesion was compared with published wetting, mostly read at second hand (Harding 1970, Ogino 1973, Li 1992, Gladkikh 2015, and others). Nearly all is of liquid drops, whose works were divided by 0.78, the median ratio of the liquids' measured tensions to the calculated surface energies. On 46 pairs, changes were 0.73 J/m² off, against 0.84 for predicting none, but changes of substrate alone were no better than predicting none, and Fe, Co and Ni on silica came out about 1 J/m² too low. So the least change is supported only for a change of metal. A single contact angle, fitted to all pairs, does better, at 0.60. Pairs that reacted in the laboratory were left out, though some are allowed here, such as Ti on MgO. The angle was not scored, and the height and the barrier are unchecked. Three pairs that were found later, on Y₂O₃ and BaTiO₃, were missed by 0.4 to 0.6 J/m², and leave those figures nearly as they are. Only 16 of the listed crystals were compared, so the rest are unchecked, as are films of Sb, Bi and compounds.", "properties": {"work of adhesion": {"bar": "missed, with an error in a change of 0.73 J/m² where at most 0.45 was allowed, and 73% of signs right where 80% were needed", "least_change_taken_as_resolved": "0.8 J/m²"}}, "failed": {"a work of adhesion's change between two substrates": "an error in a change of 0.68 J/m², against a bar of 0.45 and 0.60 for predicting no change"}}, "warnings": ["The film is perfectly ordered, and none of its elements is let gather at a face. Its contact angle is only formal."], "work_of_adhesion_J_per_m2": 1.24, "work_to_part_J_per_m2": 1.24, "work_to_part_before_sides_relax_J_per_m2": 2.16, "work_to_part_by_PET_MAD_J_per_m2": 0.71, "given_back_as_sides_relax_J_per_m2": {"film": 0.42, "ceramic": 0.5}, "contact_angle_degrees": 108, "metal_surface_energy_J_per_m2": 1.78, "ceramic_surface_energy_mean_of_both_faces_J_per_m2": 2.44, "first_layer_above_highest_ceramic_atom_angstrom": 2.06, "first_layer_to_nearest_ceramic_atom": {"N–Al": {"least_angstrom": 1.97, "mean_angstrom": 2.79, "film_atoms": 8, "film_atoms_near_the_least": 3, "near_means_within_angstrom": 0.35}, "N–O": {"least_angstrom": 2.58, "mean_angstrom": 2.85, "film_atoms": 8, "film_atoms_near_the_least": 4, "near_means_within_angstrom": 0.35}, "N–Be": {"least_angstrom": 3.2, "mean_angstrom": 3.57, "film_atoms": 8, "film_atoms_near_the_least": 2, "near_means_within_angstrom": 0.35}, "Ti–Al": {"least_angstrom": 2.64, "mean_angstrom": 2.94, "film_atoms": 8, "film_atoms_near_the_least": 5, "near_means_within_angstrom": 0.35}, "Ti–O": {"least_angstrom": 2.17, "mean_angstrom": 2.87, "film_atoms": 8, "film_atoms_near_the_least": 2, "near_means_within_angstrom": 0.35}, "Ti–Be": {"least_angstrom": 3.15, "mean_angstrom": 3.65, "film_atoms": 8, "film_atoms_near_the_least": 5, "near_means_within_angstrom": 0.35}}, "in_the_top_angstrom_of_a_cell_of_the_bare_face": "4 O, 1 Al and 1 Be", "area_angstrom2": 72.4, "film_principal_strains": [0.045, -0.0301], "angle_as_laid_between_film_shortest_in_plane_bond_and_face_shortest_repeat_degrees": 0.0, "k_mesh": [6, 2, 1], "electron_barrier_with_HSE06_edges_eV": 4.52, "ceramic_HSE06_gap_on_its_mesh_eV": 8.39, "barrier_range_over_the_middle_atoms_eV": 0.99, "barrier_definition": "The bulk's HSE06 conduction edge, lined up on the electrostatic potential at the slab's middle atoms, less the slab's r²SCAN+rVV10 Fermi level. The range is the span of those atoms' line-ups. That span is between single sites of a thin, relaxed slab, and isn't the mean's error. In 173 test designs the innermost atoms alone moved the mean by at most about 0.25 eV.", "bulk_HSE06_and_r2SCAN_edges_seconds_on_16_CPUs": 66, "crystals": ["BeAl₂O₄ is indexed in Pnma, with a = 9.386 Å, b = 5.464 Å, c = 4.415 Å, as DFT relaxed it. It started from the Crystallography Open Database's entry 9005861, which PET-MAD relaxed first."], "structure_relaxed_by_PET_MAD": {"cell_angstrom": [[0.0, 4.415, 0.0], [-16.392, 0.0, 0.0], [0.0, 0.0, 27.584]], "elements": ["Al", "Al", "Al", "O", "O", "O", "O", "O", "O", "Be", "Be", "Be", "O", "O", "O", "O", "O", "O", "Al", "Al", "Al", "Al", "Al", "Al", "O", "O", "O", "O", "O", "O", "Be", "Be", "Be", "O", "O", "O", "O", "O", "O", "Al", "Al", "Al", "Al", "Al", "Al", "O", "O", "O", "O", "O", "O", "Be", "Be", "Be", "O", "O", "O", "O", "O", "O", "Al", "Al", "Al", "Al", "Al", "Al", "O", "O", "O", "O", "O", "O", "Be", "Be", "Be", "O", "O", "O", "O", "O", "O", "Al", "Al", "Al", "Ti", "Ti", "Ti", "Ti", "Ti", "Ti", "Ti", "Ti", "N", "N", "N", "N", "N", "N", "N", "N", "Ti", "Ti", "Ti", "Ti", "Ti", "Ti", "Ti", "Ti", "N", "N", "N", "N", "N", "N", "N", "N", "Ti", "Ti", "Ti", "Ti", "Ti", "Ti", "Ti", "Ti", "N", "N", "N", "N", "N", "N", "N", "N", "Ti", "Ti", "Ti", "Ti", "Ti", "Ti", "Ti", "Ti", "N", "N", "N", "N", "N", "N", "N", "N"], "positions_angstrom": [[-4.1, 4.145, 5.519], [-9.564, 4.145, 5.519], [-15.027, 4.145, 5.519], [-0.084, 3.33, 5.5], [-5.548, 3.33, 5.5], [-11.012, 3.33, 5.5], [-2.651, 3.331, 5.5], [-8.115, 3.331, 5.5], [-13.579, 3.331, 5.5], [-1.367, 4.084, 6.069], [-6.831, 4.084, 6.069], [-12.295, 4.084, 6.069], [-1.367, 1.17, 6.333], [-6.831, 1.17, 6.333], [-12.295, 1.17, 6.333], [-4.099, 1.15, 6.449], [-9.563, 1.15, 6.449], [-15.027, 1.15, 6.449], [-0.07, 2.179, 7.04], [-5.534, 2.179, 7.04], [-10.998, 2.179, 7.04], [-2.664, 2.179, 7.04], [-8.128, 2.179, 7.04], [-13.592, 2.179, 7.04], [-1.367, 3.322, 7.7], [-6.831, 3.322, 7.7], [-12.295, 3.322, 7.7], [-4.099, 3.178, 7.851], [-9.563, 3.178, 7.851], [-15.027, 3.178, 7.851], [-4.099, 0.302, 8.078], [-9.563, 0.302, 8.078], [-15.027, 0.302, 8.078], [-5.369, 1.089, 8.639], [-10.833, 1.089, 8.639], [-16.297, 1.089, 8.639], [-2.829, 1.089, 8.64], [-8.293, 1.089, 8.64], [-13.757, 1.089, 8.64], [-1.366, 0.024, 9.202], [-6.83, 0.024, 9.202], [-12.294, 0.024, 9.202], [-4.112, 2.246, 9.653], [-9.549, 2.246, 9.654], [-15.026, 2.22, 9.624], [-0.128, 3.253, 10.2], [-5.533, 3.335, 10.218], [-11.005, 3.283, 10.249], [-2.657, 3.282, 10.247], [-8.128, 3.334, 10.217], [-13.534, 3.252, 10.2], [-1.391, 2.466, 10.83], [-6.83, 2.575, 10.821], [-12.27, 2.466, 10.83], [-1.388, 0.916, 10.986], [-6.83, 1.025, 10.879], [-12.273, 0.915, 10.986], [-4.039, 1.191, 11.227], [-9.622, 1.19, 11.225], [-15.028, 1.057, 11.044], [-16.341, 4.333, 11.752], [-5.432, 4.531, 11.798], [-10.875, 4.366, 11.816], [-2.788, 4.363, 11.81], [-8.23, 4.529, 11.795], [-13.713, 4.332, 11.751], [-1.378, 3.289, 12.457], [-6.831, 3.485, 12.317], [-12.286, 3.29, 12.46], [-4.136, 3.505, 12.627], [-9.526, 3.503, 12.627], [-15.028, 3.326, 12.433], [-4.118, 1.971, 12.788], [-9.544, 1.969, 12.785], [-15.027, 1.819, 12.529], [-5.494, 1.318, 13.267], [-10.842, 1.255, 13.582], [-16.269, 1.069, 13.196], [-2.82, 1.26, 13.589], [-8.168, 1.315, 13.266], [-13.785, 1.068, 13.193], [-1.239, 1.972, 13.631], [-6.833, 2.366, 13.586], [-12.422, 1.97, 13.63], [-12.995, 3.643, 15.898], [-10.824, 5.621, 15.736], [-17.058, 3.644, 15.899], [-15.027, 5.79, 15.72], [-21.145, 3.422, 15.844], [-19.23, 5.621, 15.735], [-25.301, 3.424, 15.844], [-23.221, 5.44, 15.888], [-10.92, 3.495, 15.712], [-25.258, 5.589, 15.831], [-15.026, 3.622, 15.709], [-12.92, 5.868, 15.627], [-19.132, 3.496, 15.713], [-17.133, 5.866, 15.629], [-23.222, 3.251, 15.414], [-21.186, 5.589, 15.831], [-12.971, 5.771, 17.822], [-10.927, 3.495, 17.86], [-17.085, 5.771, 17.823], [-15.028, 3.56, 17.855], [-21.162, 5.631, 17.893], [-19.129, 3.495, 17.861], [-25.284, 5.632, 17.892], [-23.224, 3.403, 17.855], [-12.977, 3.548, 17.864], [-10.928, 5.698, 17.838], [-17.077, 3.547, 17.864], [-15.027, 5.774, 17.79], [-21.178, 3.425, 17.846], [-19.124, 5.698, 17.838], [-25.268, 3.425, 17.845], [-23.222, 5.621, 17.874], [-12.977, 3.488, 19.971], [-10.928, 5.696, 19.971], [-17.075, 3.488, 19.971], [-15.026, 5.696, 19.971], [-21.173, 3.488, 19.971], [-19.124, 5.696, 19.971], [-25.27, 3.488, 19.971], [-23.222, 5.696, 19.971], [-10.928, 3.488, 19.972], [-25.271, 5.696, 19.972], [-15.026, 3.488, 19.972], [-12.977, 5.696, 19.972], [-19.124, 3.488, 19.972], [-17.075, 5.696, 19.972], [-23.222, 3.488, 19.972], [-21.173, 5.696, 19.972], [-12.977, 5.696, 22.084], [-10.928, 3.488, 22.084], [-17.075, 5.696, 22.084], [-15.026, 3.488, 22.084], [-21.173, 5.696, 22.084], [-19.124, 3.488, 22.084], [-25.27, 5.696, 22.084], [-23.222, 3.488, 22.084], [-12.977, 3.488, 22.084], [-10.928, 5.696, 22.084], [-17.075, 3.488, 22.084], [-15.026, 5.696, 22.084], [-21.173, 3.488, 22.084], [-19.124, 5.696, 22.084], [-25.27, 3.488, 22.084], [-23.222, 5.696, 22.084]]}, "structure_relaxed_by_DFT": {"cell_angstrom": [[0.0, 4.415, 0.0], [-16.392, 0.0, 0.0], [0.0, 0.0, 27.584]], "elements": ["Al", "Al", "Al", "O", "O", "O", "O", "O", "O", "Be", "Be", "Be", "O", "O", "O", "O", "O", "O", "Al", "Al", "Al", "Al", "Al", "Al", "O", "O", "O", "O", "O", "O", "Be", "Be", "Be", "O", "O", "O", "O", "O", "O", "Al", "Al", "Al", "Al", "Al", "Al", "O", "O", "O", "O", "O", "O", "Be", "Be", "Be", "O", "O", "O", "O", "O", "O", "Al", "Al", "Al", "Al", "Al", "Al", "O", "O", "O", "O", "O", "O", "Be", "Be", "Be", "O", "O", "O", "O", "O", "O", "Al", "Al", "Al", "Ti", "Ti", "Ti", "Ti", "Ti", "Ti", "Ti", "Ti", "N", "N", "N", "N", "N", "N", "N", "N", "Ti", "Ti", "Ti", "Ti", "Ti", "Ti", "Ti", "Ti", "N", "N", "N", "N", "N", "N", "N", "N", "Ti", "Ti", "Ti", "Ti", "Ti", "Ti", "Ti", "Ti", "N", "N", "N", "N", "N", "N", "N", "N", "Ti", "Ti", "Ti", "Ti", "Ti", "Ti", "Ti", "Ti", "N", "N", "N", "N", "N", "N", "N", "N"], "positions_angstrom": [[-4.1, 4.145, 5.519], [-9.564, 4.145, 5.519], [-15.027, 4.145, 5.519], [-0.084, 3.33, 5.5], [-5.548, 3.33, 5.5], [-11.012, 3.33, 5.5], [-2.651, 3.331, 5.5], [-8.115, 3.331, 5.5], [-13.579, 3.331, 5.5], [-1.367, 4.084, 6.069], [-6.831, 4.084, 6.069], [-12.295, 4.084, 6.069], [-1.367, 1.17, 6.333], [-6.831, 1.17, 6.333], [-12.295, 1.17, 6.333], [-4.099, 1.15, 6.449], [-9.563, 1.15, 6.449], [-15.027, 1.15, 6.449], [-0.07, 2.179, 7.04], [-5.534, 2.179, 7.04], [-10.998, 2.179, 7.04], [-2.664, 2.179, 7.04], [-8.128, 2.179, 7.04], [-13.592, 2.179, 7.04], [-1.367, 3.322, 7.7], [-6.831, 3.322, 7.7], [-12.295, 3.322, 7.7], [-4.099, 3.178, 7.851], [-9.563, 3.178, 7.851], [-15.027, 3.178, 7.851], [-4.099, 0.302, 8.078], [-9.563, 0.302, 8.078], [-15.027, 0.302, 8.078], [-5.369, 1.089, 8.639], [-10.833, 1.089, 8.639], [-16.297, 1.089, 8.639], [-2.829, 1.089, 8.64], [-8.293, 1.089, 8.64], [-13.757, 1.089, 8.64], [-1.366, 0.024, 9.202], [-6.83, 0.024, 9.202], [-12.294, 0.024, 9.202], [-4.108, 2.245, 9.658], [-9.553, 2.245, 9.658], [-15.026, 2.222, 9.627], [-0.127, 3.253, 10.193], [-5.532, 3.333, 10.206], [-11.004, 3.284, 10.248], [-2.658, 3.284, 10.247], [-8.129, 3.333, 10.206], [-13.535, 3.254, 10.194], [-1.394, 2.468, 10.824], [-6.831, 2.571, 10.807], [-12.268, 2.469, 10.825], [-1.388, 0.918, 10.973], [-6.831, 1.021, 10.869], [-12.274, 0.918, 10.975], [-4.047, 1.181, 11.214], [-9.615, 1.181, 11.214], [-15.027, 1.054, 11.036], [-16.344, 4.336, 11.744], [-5.433, 4.52, 11.788], [-10.879, 4.376, 11.839], [-2.783, 4.375, 11.836], [-8.229, 4.52, 11.788], [-13.71, 4.336, 11.745], [-1.37, 3.295, 12.455], [-6.831, 3.472, 12.29], [-12.292, 3.295, 12.457], [-4.14, 3.493, 12.628], [-9.522, 3.493, 12.628], [-15.027, 3.327, 12.422], [-4.124, 1.958, 12.772], [-9.537, 1.958, 12.771], [-15.028, 1.821, 12.517], [-5.498, 1.302, 13.253], [-10.856, 1.232, 13.514], [-16.266, 1.073, 13.18], [-2.807, 1.235, 13.517], [-8.164, 1.302, 13.253], [-13.79, 1.073, 13.182], [-1.236, 1.971, 13.625], [-6.831, 2.361, 13.56], [-12.426, 1.969, 13.625], [-12.997, 3.662, 15.804], [-10.818, 5.595, 15.68], [-17.053, 3.662, 15.804], [-15.025, 5.747, 15.632], [-21.152, 3.444, 15.762], [-19.232, 5.595, 15.681], [-25.291, 3.444, 15.762], [-23.221, 5.408, 15.813], [-10.913, 3.515, 15.671], [-25.259, 5.574, 15.796], [-15.025, 3.61, 15.676], [-12.907, 5.849, 15.582], [-19.138, 3.515, 15.671], [-17.143, 5.848, 15.583], [-23.221, 3.23, 15.327], [-21.183, 5.574, 15.796], [-12.969, 5.762, 17.729], [-10.921, 3.482, 17.793], [-17.081, 5.762, 17.729], [-15.025, 3.534, 17.804], [-21.165, 5.641, 17.839], [-19.129, 3.482, 17.794], [-25.277, 5.641, 17.839], [-23.221, 3.426, 17.749], [-12.977, 3.53, 17.78], [-10.924, 5.689, 17.77], [-17.073, 3.53, 17.78], [-15.025, 5.758, 17.714], [-21.175, 3.422, 17.771], [-19.127, 5.689, 17.77], [-25.268, 3.422, 17.771], [-23.221, 5.648, 17.796], [-12.976, 3.482, 19.896], [-10.927, 5.689, 19.896], [-17.074, 3.482, 19.896], [-15.025, 5.689, 19.896], [-21.172, 3.482, 19.896], [-19.123, 5.689, 19.896], [-25.27, 3.482, 19.896], [-23.221, 5.689, 19.896], [-10.927, 3.482, 19.896], [-25.27, 5.689, 19.896], [-15.025, 3.482, 19.896], [-12.976, 5.689, 19.896], [-19.123, 3.482, 19.896], [-17.074, 5.689, 19.896], [-23.221, 3.482, 19.896], [-21.172, 5.689, 19.896], [-12.976, 5.689, 22.009], [-10.927, 3.482, 22.009], [-17.074, 5.689, 22.009], [-15.025, 3.482, 22.009], [-21.172, 5.689, 22.009], [-19.123, 3.482, 22.009], [-25.27, 5.689, 22.009], [-23.221, 3.482, 22.009], [-12.976, 3.482, 22.009], [-10.927, 5.689, 22.009], [-17.074, 3.482, 22.009], [-15.025, 5.689, 22.009], [-21.172, 3.482, 22.009], [-19.123, 5.689, 22.009], [-25.27, 3.482, 22.009], [-23.221, 5.689, 22.009]]}, "notes_on_the_results": {"warnings": ["The ceramic's top, from which the height is taken, is at its highest Al, and 0.28 Å above the bare face's. Of the atoms in its outer 1 Å, 3 of 3 Al have risen by 0.24 to 0.31 Å, 4 of 12 O have risen by 0.12 to 0.18 Å, 3 of 12 O have sunk by 0.10 to 0.16 Å and 1 of 3 Be has sunk by 0.26 Å. The rest have kept their heights within 0.1 Å."]}, "run_times": ["search of a film's placings with PET-MAD (148 atoms): 146 s on 16 vCPUs (AMD EPYC).", "r²SCAN+rVV10 relaxation of a slab, 5 runs (64 to 148 atoms): 38 to 330 s each on 16 vCPUs (AMD EPYC, Intel Xeon).", "r²SCAN+rVV10 levels of a slab (148 atoms): 85 s on 16 vCPUs (Intel Xeon)."]}